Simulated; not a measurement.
{"formula": "LaHfZrIr2", "space_group": "I-4m2", "property": "relaxed structure and formation energy", "method": {"name": "r²SCAN", "program": "dft", "known_error": "On alloys and other crystals with few anions or none in our tests, it missed measured formation enthalpies by 0.05 eV per atom and volumes by 1.5% on average. Its competing phases and elements may have used any of our builds. Put on one zero, their energies agreed within 0.13 meV per atom in nine of ten, but about one magnetic run in fifty ended in another state."}, "notes": ["A learned potential took the relaxation's first steps, and DFT finished it. No distortion of lower symmetry was looked for, except any that an order of spins or orbitals brings, so the crystal may be unstable against one.", "The values with spin–orbit coupling rest on a further run, with no atom moved. All the others leave it out.", "The hull is built from a list of measured and predicted phases of these elements, in the same method. Most of those were relaxed by a learned potential and then loosely by DFT, which in a few left the potential's cell as it was.", "In our tests the cohesive energies of 22 transition metals missed by 0.4 eV per atom on average, and a compound carries its elements' errors in proportion.", "The states at the Fermi level are averaged over about 0.1 eV.", "Our list of phases has no other structure of this formula, so none was compared."], "structure": {"cell": {"a": 4.536, "c": 10.994}, "sites": [["La", "2a", 0, 0, 0], ["Hf", "2c", 0, 0.5, 0.25], ["Zr", "2d", 0, 0.5, 0.75], ["Ir", "4e", 0, 0, 0.3805]], "relaxed_in": "r²SCAN", "before_relaxation": {"source": "a calculated one from the Alexandria database", "space_group": "I-4m2", "cell": {"a": 4.541, "c": 11.082}, "sites": [["La", "2a", 0, 0, 0], ["Hf", "2c", 0, 0.5, 0.25], ["Zr", "2d", 0, 0.5, 0.75], ["Ir", "4e", 0, 0, 0.3809]]}}, "values": {"formation_energy_eV_per_atom": -0.879, "energy_above_hull_meV_per_atom": 1, "cohesive_energy_eV_per_atom": 6.93, "band_gap_eV": 0.0, "states_at_fermi_level_per_eV_per_atom": 0.75, "unenhanced_sommerfeld_coefficient_mJ_per_K2_per_mol_of_atoms": 1.76, "density_g_per_cm3": 11.64, "volume_Å3_per_atom": 22.62, "magnetic_order": "none", "formation_energy_with_spin_orbit_eV_per_atom": -0.882, "band_gap_with_spin_orbit_eV": 0.0, "states_at_fermi_level_with_spin_orbit_per_eV_per_atom": 0.82, "dimensions_of_bonding": 3, "is_polar": false, "nearest_neighbours_Å": {"Ir–Ir": 2.63, "Hf–Ir": 2.68, "Zr–Ir": 2.68, "La–Ir": 3.47}, "neighbours": {"La": "8 Ir at 3.47 Å, 4 Hf at 3.56 Å and 4 Zr at 3.56 Å", "Hf": "4 Ir at 2.68 Å, 4 Zr at 3.21 Å and 4 La at 3.56 Å [distorted cuboctahedron]", "Zr": "4 Ir at 2.68 Å, 4 Hf at 3.21 Å and 4 La at 3.56 Å [distorted cuboctahedron]", "Ir": "1 Ir at 2.63 Å, 2 Hf at 2.68 Å, 2 Zr at 2.68 Å and 4 La at 3.47 Å"}, "lowest_mixture_of_other_formulas": [{"formula": "LaZrIr", "space_group": "P4/nmm", "share_of_atoms": 0.4, "formation_energy_eV_per_atom": -0.757, "structure_is_from": "OQMD"}, {"formula": "LaHf2Ir2", "space_group": "I4/mmm", "share_of_atoms": 0.333, "formation_energy_eV_per_atom": -0.903, "structure_is_from": "OQMD"}, {"formula": "HfZrIr2", "space_group": "Cmcm", "share_of_atoms": 0.267, "formation_energy_eV_per_atom": -1.036, "structure_is_from": "OQMD"}], "energy_above_that_mixture_meV_per_atom": 1}, "notes_on_the_results": {"notes": ["The formation energy is relative to double hcp La, hcp Hf, ω-Zr (lower in r²SCAN than its usual form) and fcc Ir.", "No lower state came from starting with parallel or opposed spins."]}, "run_times": {"relaxation_and_ground_state": ["The learned potential PET-MAD, first guess at the structure, which DFT may not use (5 atoms): 14 s on 4 vCPUs (AMD EPYC).", "r²SCAN single point, 8 runs: from 9 s (5 atoms, 288 k-points, light settings) to 48 s (10 atoms, 144 k-points, spin-polarised, light settings) on 4 vCPUs (AMD EPYC), summing to 2.9 min.", "r²SCAN single point (10 atoms, 144 k-points, spin-polarised, light settings): 15 s on 16 vCPUs (AMD EPYC).", "r²SCAN relaxation (5 atoms, 400 k-points, 5 steps): 26 s on 4 vCPUs (AMD EPYC).", "r²SCAN relaxation (5 atoms, 864 k-points, 4 steps): 11 s on 16 vCPUs (AMD EPYC).", "r²SCAN single point with band energies (5 atoms, 400 k-points, bands at 184 k-points): 25 s on 4 vCPUs (AMD EPYC).", "r²SCAN single point with density of states (5 atoms, 243 k-points, 1,944-point k-mesh for the density of states): 16 s on 4 vCPUs (AMD EPYC).", "r²SCAN+SOC single point with density of states (5 atoms, 243 k-points, 1,944-point k-mesh for the density of states): 21 s on 16 vCPUs (AMD EPYC).", "Together these used 29 vCPU-minutes."]}}